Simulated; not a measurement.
{"formula": "KTlCu2Br4", "space_group": "I222", "property": "Bader charges", "method": {"name": "r²SCAN+rVV10, with Bader's analysis of the density", "program": "our DFT code", "known_error": "In our tests on over 100 crystals, our DFT code's and VASP's mean charges of an element differed by 0.01 e in the median, and by about 0.3 e at most, in perchlorates, where our DFT code's match a calculation with all the electrons."}, "notes": ["A Bader charge is not an oxidation state: in a salt it's usually smaller, and in an alloy it also counts how the atoms share the space.", "Our own script averages the atoms' charges, and gives any maximum of the density on a bond between two like atoms of a non-metal or metalloid to those atoms.", "The values leave out spin–orbit coupling.", "The remaining notes are on the crystal's structure and ground state.", "r²SCAN binds monovalent Cu in halides too weakly against divalent Cu and the metal, by 0.3 to 0.5 eV for each Cu atom in our tests against measurement. So it makes the real CuCl, CuBr and CuI unstable, and halides with less Cu too stable.", "r²SCAN+rVV10 puts Cu's and Ag's filled d levels too high, so such a compound's gap is typically 1 to 2 eV too narrow, and can close.", "With spin–orbit coupling a gap in r²SCAN+rVV10 is usually too narrow, so it needn't be nearer the real one than the gap without."], "values": {"mean_charges_e": {"K": 0.85, "Tl": 0.68, "Cu": 0.45, "Br": -0.6}, "mean_basin_volumes_Å3": {"K": 21.0, "Tl": 30.1, "Cu": 18.2, "Br": 35.6}}, "structure": {"cell": {"a": 7.757, "b": 7.747, "c": 7.721}, "sites": [["K", "2a", 0, 0, 0], ["Tl", "2c", 0, 0, 0.5], ["Cu", "4j", 0, 0.5, 0.3314], ["Br", "8k", 0.2046, 0.2996, 0.723]], "relaxed_in": "r²SCAN+rVV10", "starting_structure": "a calculated one from the Alexandria database"}, "ground_state": {"method": "r²SCAN+rVV10", "program": "our DFT code", "energy_above_hull_meV_per_atom": 53, "magnetic_order": "none"}, "run_times": {"this_property": ["Our DFT code, r²SCAN+rVV10 single point with Bader charges (8 atoms, 192 k-points): 29 s on 4 vCPUs (Intel Xeon)."]}}